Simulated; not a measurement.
{"formula": "Li2O2", "space_group": "C2/m", "property": "point defect", "of": {"defect": "F on O's site"}, "method": {"name": "DD-RSH-CAM supercell at one k-point, with the atoms held where r²SCAN left them after a search in PBEsol, and corrected for its size", "program": "VASP 6.6.1, with our DFT code for the band gap and the permittivities, and pydefect 0.10.1 for the correction", "known_error": "Seventeen donors' levels were 0.19 eV from measured ones on average, but the six deeper than 0.1 eV were 0.4 off and the worst 1.7."}, "notes": ["Charges from +1 to −1 were calculated, in a supercell of 96 atoms whose images lie 10.4 Å apart. There, at one mean-value k-point, away from Γ, VASP relaxed eleven defect structures with PBEsol, and then, with r²SCAN, the best at each charge that the defect held. A relaxation stops, often at its first step in the second functional, once it is predicted to gain under 4 meV more in the first or 8 meV in the second, and that gain is counted. One that runs out of steps may have up to 50 meV left. The size correction (after Kumagai and Oba) uses a static permittivity of 4.3 to 10.1 by axis.", "Only the nearest neighbours are listed, so longer bonds may be left out.", "In our tests on nine oxides of Zn, Cd or main-group metals, DD-RSH-CAM's gap was always wider than the measured one, by 0.7 eV on average. So this gap may be too wide, and levels may lie nearer one edge or both than is given.", "The remaining notes are on the crystal's structure and ground state.", "The gap in r²SCAN is typically 20 to 30% too narrow, by our tests."], "caution": "Some of these results are doubtful; see the notes after them.", "structure": {"cell": {"a": 5.631, "b": 3.473, "c": 3.885, "beta": 112.48}, "sites": [["Li", "4i", 0.2167, 0, 0.2509], ["O", "4i", 0.1133, 0, 0.6837]], "relaxed_in": "r²SCAN", "starting_structure": "a calculated one from the Alexandria database"}, "values": {"host_band_gap_eV": 8.06, "stable_charges": [0, -1], "further_charges_may_be_stable": true, "transition_levels": [{"charges": "0/-1", "above_valence_band_eV": 4.16, "below_conduction_band_eV": 3.9}]}, "ground_state": {"method": "r²SCAN", "program": "our DFT code", "energy_above_hull_meV_per_atom": 22, "magnetic_order": "none"}, "notes_on_the_results": {"notes": ["VASP then ran DD-RSH-CAM on three of the defect's structures and on the perfect cell, with the atoms held. Those are the states that were stable in r²SCAN or might become so, and the hybrid hasn't tested any other charge. The valence-band top is the perfect cell's highest level, moved by r²SCAN's step from its k-point to the true top, and the gap of 8.1 eV is DD-RSH-CAM's by our DFT code. DD-RSH-CAM's share of exact exchange falls from 100% at short range to 37% at long range, which is the inverse of the crystal's electronic permittivity, and is half way between at 0.3 Å.", "As the Fermi level rises through the gap, the defect's charge goes from 0 to −1. (0/−1) lies 4.16 eV above the valence-band top and 3.90 eV below the conduction-band bottom. No positive state was found to be stable in the gap (but no starting structure put a second hole into the first one's distortion).", "Counting from the valence-band top, the study from r²SCAN's energies, in HSE06's gap of 4.9 eV, has (0/−1) at 2.60 eV. That puts (0/−1) 2.30 eV below HSE06's conduction-band bottom. That study's energy at a charge of 0 isn't plain r²SCAN's, whose self-interaction tends to spread a carrier. The trapped hole's energy is taken from its orbital, as calculated in the same structure without that carrier.", "At a charge of 0, with one unpaired electron and 88% of the atoms' spin on one O, it has 5 Li at 1.85 to 2.07 Å, where O had 1 O at 1.51 Å and 5 Li at 1.95 to 2.05 Å (of which 1 O is now 2.27 Å away), and lies 0.4 Å off the site. At a charge of −1, it has 4 Li at 1.80 to 1.97 Å, where O had 1 O at 1.51 Å and 3 Li at 1.95 to 1.98 Å (of which 1 O is now 2.65 Å away), and lies 1.1 Å off the site.", "At a charge of 0, DD-RSH-CAM leaves a force of 1.4 eV/Å, net of any in the perfect cell, on an atom, so that state might gain up to some tenths of an eV by relaxing. With self-interaction taken out, the study in r²SCAN traps a hole 2.60 eV from the valence-band top, at a charge of 0. Methods can differ by half an eV or more on such a carrier, even on one structure.", "The remaining notes are on the crystal's structure and ground state.", "The crystal lies 22 meV per atom above another structure of this formula, one from the Materials Project in space group P6_3/mmc."]}, "run_times": {"this_property": ["Our DFT code, r²SCAN DFPT permittivity and Born charges with their ground state (4 atoms, 245 k-points, further k-points of its own for the field's response): 8 s on 4 vCPUs (AMD EPYC).", "Our DFT code, RPA@r²SCAN dielectric matrix at one q-point with its ground state (4 atoms, 12 k-points, 315 empty bands, 150 eV screening cutoff): 3 s on 4 vCPUs (AMD EPYC).", "Our DFT code, DD-RSH-CAM single point (4 atoms, 144 k-points): 8 s on 16 vCPUs (AMD EPYC).", "Our DFT code, DD-RSH-CAM's screened stand-in single point with band energies (4 atoms, 144 k-points, bands at 2 k-points): 10 s on 16 vCPUs (AMD EPYC).", "Our DFT code, r²SCAN single point (4 atoms, 245 k-points): 5 s on 4 vCPUs (AMD EPYC).", "Our DFT code, HSE06 single point with band energies (4 atoms, 144 k-points, bands at 2 k-points): 8 s on 16 vCPUs (AMD EPYC).", "Our DFT code, r²SCAN single point with band energies (4 atoms, 567 k-points, bands at 4 k-points): 6 s on 4 vCPUs (AMD EPYC).", "Our DFT code, r²SCAN DFPT Γ-point phonons, permittivity and Born charges with their ground state (4 atoms, 245 k-points, further k-points of its own for the field's response): 15 s on 4 vCPUs (AMD EPYC).", "pydefect, finite-size charge corrections, 22 runs: 2 to 3 s each on 4 vCPUs, summing to 50 s.", "Its runs, timed or not, include those on the perfect crystal, and the semilocal search for the defect's structures."]}}